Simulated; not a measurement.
{"material": "amorphous Sr₅₂Si₃₆Y₁₂ oxide", "family": "silicate, aluminate and oxynitride glasses", "design": {"Al": 0, "Mg": 0, "Sr": 52, "La": 0, "Y": 12, "Sc": 0, "Ta": 0, "Ti": 0, "nitrogen": 0}, "nominal_atomic_percent": {"Sr": 21.49, "Si": 14.88, "Y": 4.96, "O": 58.68}, "method": "A learned potential (a NEP fitted to r²SCAN) cooled 16 melts of about 400 atoms from 3584 K at 7 K/ps in LAMMPS. Anions were kept from pairing in the melts, and any percentage of N in the name is of the anions. The densities and neighbours are the potential's, at 300 K, over the 16 that stayed amorphous. The mean coordination counts the anions around a cation, which lie within 2.1 Å of Si, 3.3 Å of Sr and 3 Å of Y. The neighbours are counted in the same way. The rest are means over small cells, which the potential quenched faster. r²SCAN in the DFT code relaxed the atoms without spin, in a cell whose volume the potential had set, and HSE06 was run on the result. A gap lies between a cell's highest filled and lowest empty levels at Γ, so tail and defect states count. The formation energy is from the elements' crystals and O₂ and N₂ molecules, with no correction. The quench is many orders of magnitude faster than any real melt's, and the glass has no hydrogen or pores, so a deposited film may be denser or lighter. This composition may crystallise or unmix when it is really melted.", "check_against_measurements": {"summary": "This method's density was compared with 56 measurements on bulk silicate, aluminate and oxynitride glasses, of which 23 were new after the potential's last refit. It was 4% low on average and 11% low at worst, in the only glass with Ta, and a change between two glasses was off by 3.7% (root mean square). Only one glass had Ti, and every one with nitrogen also had Mg, Sr, Sc, Y or La. The number density is the same quantity over the known mean mass, so it has the same errors. No deposited film was compared, and nor was any gap, formation energy or coordination number.", "properties": {"density": {"bar": "met", "least_change_taken_as_resolved": "8%"}, "number density": {"bar": "met", "least_change_taken_as_resolved": "8%"}}}, "density_g_per_cm3": {"mean": 3.944, "standard_error": 0.008}, "atoms_per_nm3": {"mean": 64.522, "standard_error": 0.128}, "mean_coordination": {"mean": 5.769, "standard_error": 0.014}, "formation_energy_ev_per_atom": {"mean": -3.248, "standard_error": 0.008}, "r2scan_gap_ev": {"mean": 4.002, "standard_error": 0.133}, "hse06_gap_ev": {"mean": 5.016, "standard_error": 0.14}, "each_glass_density_g_per_cm3": [3.956, 3.931, 3.997, 3.963, 3.918, 3.942, 3.903, 3.948, 3.998, 3.897, 3.923, 3.917, 3.952, 3.99, 3.929, 3.935], "neighbours": {"Si": {"O": {"number": 4.0, "distance_angstrom": 1.643}}, "Sr": {"O": {"number": 6.897, "distance_angstrom": 2.663}}, "Y": {"O": {"number": 6.182, "distance_angstrom": 2.333}}}, "small_cells": {"asked": 6, "relaxed": 6, "with_hse06": 6, "whose_relaxation_ended_early": 0, "with_crystalline_order": 0}, "run_times": ["a learned potential's quench at 7 K/ps in LAMMPS, 4 melts to a run, 4 runs (399 to 402 atoms): 3,106 to 3,152 s each on 4 vCPUs (AMD EPYC).", "a learned potential's quench of 6 small cells in LAMMPS (80 atoms): 171 s on 4 vCPUs (AMD EPYC).", "r²SCAN relaxation, 6 runs (80 to 82 atoms): 47 to 79 s each on 16 vCPUs (AMD EPYC, Intel Xeon).", "r²SCAN single point, 6 runs (80 to 82 atoms): 11 to 24 s each on 16 vCPUs (Intel Xeon).", "HSE06 single point, 6 runs (80 to 82 atoms): 19 to 65 s each on 16 vCPUs (AMD EPYC, Intel Xeon)."]}